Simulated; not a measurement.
{"formula": "GdYZn2As2O2", "space_group": "P4mm", "property": "Mössbauer parameters", "of": {"nucleus": "155Gd"}, "method": {"name": "r²SCAN", "program": "dft", "known_error": "In our tests its isomer shifts missed 17 measured ones by 0.02 mm/s on average, of a range of 0.7."}, "notes": ["The parameters are for atoms at rest. Velocities are for the γ ray of 86.5 keV. The coupling is eQVzz, for the ground level's tabulated quadrupole moment Q of +1270 mb (Stone, IAEA, INDC(NDS)-0833, 2021).", "The isomer shift is against a source in SmPd₃, from the density at the nucleus by a straight line that is fitted to the measured shifts of 17 sites. Thirteen of those sites are in closely related silicides, and none is in an oxide. In our tests on three metals, Vzz was 0.4 to 1.6 times the measured one.", "Spin–orbit coupling is left out, which can move the gradients at and beside Gd. In our tests it moved some heavy elements' by next to nothing, and Bi's in Bi₂Se₃ by over half.", "The gradients are those of the magnetic state, whose order, uneven filling of the orbitals or slight distortion can give a site a gradient or an asymmetry that the structure's symmetry forbids.", "The remaining notes are on the crystal's structure and ground state.", "The gap in r²SCAN is typically 20 to 30% too narrow, by our tests.", "r²SCAN can choose the wrong magnetic order, or give one to a crystal that really has none."], "values": {"sites": {"Gd": {"isomer_shift_mm_per_s": 0.52, "quadrupole_coupling_mm_per_s": 6.55, "Vzz_1e21_V_per_m2": 14.9, "asymmetry": 0, "Vzz_axis": "along c"}}}, "structure": {"cell": {"a": 3.953, "c": 8.9}, "sites": [["Gd", "1a", 0, 0, 0], ["Y", "1b", 0.5, 0.5, 0.2479], ["Zn", "2c", 0.5, 0, 0.6257], ["As", "1a", 0, 0, 0.4467], ["As", "1b", 0.5, 0.5, 0.8051], ["O", "2c", 0.5, 0, 0.128]], "relaxed_in": "r²SCAN", "starting_structure": "a calculated one from the Open Quantum Materials Database"}, "ground_state": {"method": "r²SCAN", "program": "dft", "energy_above_hull_meV_per_atom": 1, "magnetic_order": "antiferromagnetic"}, "notes_on_the_results": {"notes": ["No hyperfine field is given, since in our tests at Eu and Gd its contact part was 3 to 8 times the whole measured field."]}, "run_times": {"this_property": ["r²SCAN single point with electric field gradients (16 atoms, 150 k-points, spin-polarised): 3.4 min on 4 vCPUs (Intel Xeon)."]}}